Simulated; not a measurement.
{"formula": "TlAuCl3", "space_group": "C2/m", "property": "Mössbauer parameters", "of": {"nucleus": "197Au"}, "method": {"name": "r²SCAN+rVV10", "program": "dft", "known_error": "Those of linear gold(I) were 11 to 38% too small, and those of square-planar gold(III) up to 1.9 mm/s off, most of all where the measured one is near zero."}, "notes": ["Spin–orbit coupling is left out, which can move the gradients at and beside Tl and Au. In our tests it moved some heavy elements' by next to nothing, and Bi's in Bi₂Se₃ by over half."], "caution": "The crystal's structure or ground state is in some doubt; see the notes after the results.", "structure": {"cell": {"a": 11.693, "b": 6.636, "c": 7.014, "beta": 92.12}, "sites": [["Tl", "4i", 0.3484, 0, 0.2749], ["Au", "2a", 0, 0, 0], ["Au", "2c", 0, 0, 0.5], ["Cl", "4i", 0.1831, 0, 0.6248], ["Cl", "8j", 0.1196, 0.2455, 0.1259]], "relaxed_in": "r²SCAN+rVV10", "starting_structure": "a calculated one from the Alexandria database"}, "values": {"sites": {"Au1": {"isomer_shift_mm_per_s": null, "quadrupole_splitting_mm_per_s": -0.06, "Vzz_1e21_V_per_m2": -0.56, "asymmetry": 0.64, "Vzz_axis": "at 74° to its shortest bond (to Cl)"}, "Au2": {"isomer_shift_mm_per_s": null, "quadrupole_splitting_mm_per_s": -4.29, "Vzz_1e21_V_per_m2": -40.0, "asymmetry": 0.27, "Vzz_axis": "towards a neighbouring Cl"}}}, "ground_state": {"method": "r²SCAN+rVV10", "program": "dft", "energy_above_hull_meV_per_atom": 25, "magnetic_order": "none"}, "notes_on_the_results": {"notes": ["The parameters are for atoms at rest. Velocities are for the γ ray of 77.3 keV. The splitting has the sign of eQVzz, for the ground level's tabulated quadrupole moment Q of +547 mb (Stone, IAEA, INDC(NDS)-0833, 2021). A site's number counts its element's sites in the structure's order.", "At Au1 the isomer shift comes out as +0.46 mm/s.", "At Au2 the isomer shift comes out as +0.42 mm/s.", "By Löwdin's projections in the DFT code, Au1's d orbitals hold 9.25 electrons, and dxy + dx²−y² − (dxz + dyz)/2 − dz² is −0.46, with z along the axis of Vzz; Au2's d orbitals hold 9.70 electrons, and dxy + dx²−y² − (dxz + dyz)/2 − dz² is +0.26, with z along the axis of Vzz. These counts move charge from anions to cations, so they compare only between sites with like neighbours, and to about 0.03 electron. A positive imbalance makes Vzz more positive, but uneven p orbitals, which aren't counted, often outweigh it.", "The isomer shift is against a source in Pt, from the density at the nucleus by a straight line that is fitted to the measured shifts of 12 sites. It misses those by nearly a fifth of their range, so the shift isn't given as a value.", "The remaining notes are on the crystal's structure and ground state.", "The crystal's relaxation began in space group P-1 with 10 atoms in the primitive cell, and ended within 0.03 Å of the higher symmetry of space group C2/m.", "Another structure of this formula, one built by analogy with a form of KAuCl₃, in space group P2_1/c, lies 18 meV per atom below the crystal.", "In our tests on compounds of Rh, Ir, Pd, Pt or Au with oxygen or a halogen, so narrow a gap in r²SCAN+rVV10 was typically 45 to 65% narrower than HSE06's, which may itself be too wide."]}, "run_times": {"this_property": ["r²SCAN+rVV10 single point with electric field gradients (10 atoms, 168 k-points): 55 s on 4 vCPUs (Intel Xeon).", "r²SCAN+rVV10 single point (10 atoms, 168 k-points): 17 s on 16 vCPUs (Intel Xeon).", "Together these used 8.2 vCPU-minutes."]}}